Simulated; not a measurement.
{"subject": "Diffusion of one Bi adatom at a close-packed step of Ni(100)", "series": ["Adatoms at a close-packed step of Ni(100), in which the adatom changes", "Bi adatoms at a close-packed step of metals' fcc (100) faces, in which the substrate's metal changes"], "substrate": "The cell has Ni₈₀ and one adatom, in 10.05 × 11.51 Å at 84°, and is 23.3 Å high. It was cut from the fcc crystal (a = 3.554 Å in RPBE), with close-packed rows along x, and its lowest 40 atoms are held. The slab is the vicinal (9 1 1) face, whose straight steps have no kinks and lie only four or five rows apart. In RPBE the slab's moments of over 0.3 μB are all parallel. The clean slab was relaxed in each semilocal method, also from one random shake, which found nothing lower by over 0.02 eV. No other reconstruction was tried, whatever the real face does.", "method": {"RPBE": "Plane-wave PAW in the DFT code, with a cutoff of 420 eV (the middle of a smooth one), 3 × 3 k-points centred on Γ, Gaussian smearing of 0.15 eV extrapolated to zero, and a dipole correction. Spin is collinear, with a free moment. Each site and saddle is converged to 0.03 eV/Å on DFT's own forces, and each saddle's DFT curvature along its path is negative or nearly zero, unless a doubt says otherwise. Forces had an SCF tolerance of 1e-6 eV an atom, which is looser than the default. Each energy had the default, and the program's search for lower electronic states. In a magnetic slab that search keeps the order of the slab's moments.", "r²SCAN+rVV10": "Converged in the same way at its own lattice constant (-2.5%), with a cutoff of 510 eV. Its points began at RPBE's, and it had no search of its own for other sites or paths.", "search": "The learned potential PET-OMat-S v1.0.0 and then PET-MAD-S v1.6.0, corrected to this case's 71 RPBE points, proposed the structures. From 18 unlike places it found 4 sites and traced 6 paths between sites, and 1 exchange with one surface atom, of which DFT followed the lowest if it came within about 0.6 eV of the hops. Every energy here is DFT's, but which sites a saddle joins, and the stability of each point in other directions, rest on that corrected potential.", "left_out": "The energies have no zero-point or thermal part, and no spin–orbit coupling. The cell is neutral, and the surface has no defects but those named."}, "known_errors": ["Against 5 measured barriers along steps, r²SCAN+rVV10's median error is 35% (0.27 eV), and against 10 measured Ehrlich–Schwoebel barriers it is 0.15 eV (120% of their mean size), with 0.68 eV the worst. PBEsol's are 39% and 136%, and RPBE's 30% and 98%. Always guessing the median measured value would err by 18% and 0.05 eV (44%), so both miss our marks. It was noticed afterwards that one measured descent probably counts from a trap at the step's brink. Counted so, r²SCAN+rVV10's median error falls to 0.10 eV (85%), which still misses. Real steps have kinks, at which descent can be easier. On flat faces, mostly of metals, r²SCAN+rVV10's barriers have a median error of 26% against 87 measurements, which misses our mark of 20%.", "Against 26 measured adsorption energies of metal atoms, nearly all on metals, r²SCAN+rVV10's median error is 26% (0.53 eV; always guessing the measured median gives 15%), and it binds too strongly in 21. That misses our mark of 10%.", "A harder search from other starts, begun on another potential, was made for 7 random cases of this sort (1 slower one had not ended, and may do worse). It changed none of 27 barriers by over 0.03 eV, and 1 more had a value in only one of the searches. Rearranged structures are only met by chance, and it met one over 0.1 eV below the usual search's lowest in none of those cases.", "In 4 random cases at steps, one more layer with a finer k-mesh and more vacuum changed barriers by a mean of 0.02 eV (4% of their mean size) and at most 0.05 eV, and adsorption energies by a mean of 0.01 eV (1% or less of their mean size) and at most 0.01 eV. It changed one case's Ehrlich–Schwoebel barriers by more, from +0.09 to -0.06 eV by a hop, and from -0.07 to -0.16 by exchange. Wider terraces weren't tried. "], "meanings": "An adsorption energy is from the clean slab and the free atom, and is negative where the atom binds. The terrace's hop runs along the step, between the first and second rows behind the edge's own. A barrier for descending counts from the lowest site at the brink, or from the terrace's if the brink has none. An Ehrlich–Schwoebel barrier is the descent's saddle less that of the terrace's hop. In an exchange the adatom takes the place of an atom of the edge, and pushes it out to the step's foot. Exchange on the terrace and along the foot isn't covered, though on some (100) faces it is the terrace's easier move.", "energies_eV": {"barrier for hopping on the terrace": {"RPBE": 0.593, "r²SCAN+rVV10": 0.659}, "barrier for hopping along the step's foot": {"RPBE": 0.278, "r²SCAN+rVV10": 0.384}, "barrier for descending by a hop": {"RPBE": 0.932, "r²SCAN+rVV10": 1.16}, "Ehrlich–Schwoebel barrier, by a hop": {"RPBE": 0.395, "r²SCAN+rVV10": 0.656}, "barrier for descending by exchange": {"RPBE": 0.909, "r²SCAN+rVV10": 0.996}, "Ehrlich–Schwoebel barrier, by exchange": {"RPBE": 0.372, "r²SCAN+rVV10": 0.492}, "energy at the step's foot, from the terrace": {"RPBE": -0.198, "r²SCAN+rVV10": -0.219}, "adsorption energy at the step's foot": {"RPBE": -3.796, "r²SCAN+rVV10": -4.537}}, "rates_per_second": {"about": "At 25, 100, 250 and 400 °C, for crossing one copy of that saddle from the site that its barrier counts from, by transition-state theory with no tunnelling or recrossing. Every method takes RPBE's prefactors, which treat the adatom alone, on a held slab, as a quantum harmonic oscillator. The prefactors haven't been checked against measurements, and an error of 0.1 eV in a barrier changes a rate 49-fold at 25 °C and 5.6-fold at 400 °C.", "hopping on the terrace": {"prefactor": "1.6e12, 1.6e12, 1.6e12, 1.6e12 (from vibrations of 1.8, 1.8 and 3.4 THz at the site, and 1.9 and 3.6 THz across the saddle)", "RPBE": "1.5e2, 1.6e4, 3.1e6, 5.9e7", "r²SCAN+rVV10": "1.2e1, 2.0e3, 7.2e5, 1.9e7"}, "hopping along the step's foot": {"prefactor": "1.6e12, 1.6e12, 1.6e12, 1.6e12 (from vibrations of 1.5, 2.2 and 3.0 THz at the site, and 1.9 and 3.2 THz across the saddle)", "RPBE": "3.1e7, 2.8e8, 3.3e9, 1.3e10", "r²SCAN+rVV10": "5.1e5, 1.0e7, 3.1e8, 2.1e9"}, "descending by a hop": {"prefactor": "1.6e12, 1.6e12, 1.6e12, 1.6e12 (from vibrations of 1.8, 1.8 and 3.3 THz at the site, and 1.9 and 3.6 THz across the saddle)", "RPBE": "2.8e-4, 4.1e-1, 1.7e3, 1.7e5", "r²SCAN+rVV10": "3.9e-8, 3.4e-4, 1.1e1, 3.3e3"}, "descending by exchange": {"prefactor": "1.6e12, 1.6e12, 1.6e12, 1.6e12 (assumed to be that for hopping on the terrace, so these rates may be tenfold off or more)", "RPBE": "7.0e-4, 8.5e-1, 2.8e3, 2.5e5", "r²SCAN+rVV10": "2.4e-5, 5.7e-2, 4.1e2, 5.6e4"}}, "sites_and_saddles_in_RPBE": {"terrace site": {"nearest_neighbours_A": "4 Ni at 2.64", "distance_beyond_the_edge's_row_A": -3.72, "height_over_the_edge's_row_A": 2.01, "most_displaced_atom_of_the_slab": "Ni, by 0.05 Å", "adatom's_Bader_charge_e": 0.23, "adatom's_Hirshfeld_moment_muB_along_the_top_layer's": -0.05, "change_in_the_work_function_eV": -0.22, "atoms_around_the_adatom_A": "Bi 0.00 0.00 0.00; Ni -1.28 -0.97 -2.10; Ni 1.28 1.55 -1.72; Ni -1.28 1.55 -1.71; Ni 1.28 -0.97 -2.10; Ni 0.00 0.55 -3.64"}, "saddle on the terrace": {"energy_over_the_terrace_site_eV": 0.593, "nearest_neighbours_A": "2 Ni at 2.50", "distance_beyond_the_edge's_row_A": -3.72, "height_over_the_edge's_row_A": 2.14, "most_displaced_atom_of_the_slab": "Ni, by 0.08 Å", "adatom's_Bader_charge_e": 0.25, "adatom's_Hirshfeld_moment_muB_along_the_top_layer's": -0.02, "change_in_the_work_function_eV": -0.27, "adatom's_rough_share_of_the_motion_along_the_path": 0.93, "atoms_around_the_adatom_A": "Bi 0.00 0.00 0.00; Ni 0.00 -0.97 -2.30; Ni 0.00 1.62 -1.91; Ni -2.49 -0.92 -2.21; Ni 2.49 -0.92 -2.21; Ni 2.49 1.55 -1.84; Ni -2.49 1.55 -1.84; Ni -1.27 0.58 -3.78; Ni 1.27 0.58 -3.78"}, "site at the brink": {"energy_over_the_terrace_site_eV": 0.056, "nearest_neighbours_A": "2 Ni at 2.64, 2 Ni at 2.66", "distance_beyond_the_edge's_row_A": -1.2, "height_over_the_edge's_row_A": 2.0, "most_displaced_atom_of_the_slab": "Ni, by 0.05 Å", "adatom's_Bader_charge_e": 0.2, "adatom's_Hirshfeld_moment_muB_along_the_top_layer's": -0.04, "change_in_the_work_function_eV": -0.18, "atoms_around_the_adatom_A": "Bi 0.00 0.00 0.00; Ni 1.28 -0.98 -2.09; Ni -1.28 -0.98 -2.09; Ni 1.27 1.52 -1.77; Ni -1.27 1.52 -1.77; Ni 0.00 0.55 -3.64"}, "saddle of the descent by a hop": {"energy_over_the_terrace_site_eV": 0.988, "nearest_neighbours_A": "2 Ni at 2.49", "distance_beyond_the_edge's_row_A": 0.78, "height_over_the_edge's_row_A": 1.99, "most_displaced_atom_of_the_slab": "Ni, by 0.04 Å", "adatom's_Bader_charge_e": 0.23, "adatom's_Hirshfeld_moment_muB_along_the_top_layer's": 0.02, "change_in_the_work_function_eV": -0.24, "adatom's_rough_share_of_the_motion_along_the_path": 0.98, "atoms_around_the_adatom_A": "Bi 0.00 0.00 0.00; Ni -1.29 -0.46 -2.07; Ni 1.30 -0.46 -2.07; Ni 0.00 1.13 -3.46; Ni -1.26 -2.91 -2.43; Ni 1.27 -2.91 -2.43; Ni 0.00 -1.40 -3.94"}, "saddle of the descent by exchange": {"energy_over_the_terrace_site_eV": 0.966, "nearest_neighbours_A": "1 Ni at 2.54, 1 Ni at 2.58, 1 Ni at 2.68, 1 Ni at 3.04", "distance_beyond_the_edge's_row_A": -0.69, "height_over_the_edge's_row_A": 1.63, "most_displaced_atom_of_the_slab": "Ni, by 1.43 Å, with its neighbours 1 Ni at 2.32, 1 Ni at 2.33, 1 Bi at 2.58, 1 Ni at 2.72 Å", "adatom's_Bader_charge_e": 0.19, "adatom's_Hirshfeld_moment_muB_along_the_top_layer's": -0.03, "change_in_the_work_function_eV": -0.21, "adatom's_rough_share_of_the_motion_along_the_path": 0.46, "atoms_around_the_adatom_A": "Bi 0.00 0.00 0.00; Ni -0.57 -1.64 -1.86; Ni -0.49 2.29 -1.08; Ni 1.98 1.04 -1.47; Ni 1.96 -1.47 -1.80; Ni -2.85 0.99 -1.46; Ni 0.72 0.00 -3.32; Ni -1.74 -0.02 -3.34; Ni -3.03 -1.50 -1.85; Ni 0.79 2.50 -3.01"}, "site at the step's foot": {"energy_over_the_terrace_site_eV": -0.198, "nearest_neighbours_A": "1 Ni at 2.69, 2 Ni at 2.70, 1 Ni at 2.74, 1 Ni at 2.75", "distance_beyond_the_edge's_row_A": 2.66, "height_over_the_edge's_row_A": 0.39, "most_displaced_atom_of_the_slab": "Ni, by 0.04 Å", "adatom's_Bader_charge_e": 0.26, "adatom's_Hirshfeld_moment_muB_along_the_top_layer's": -0.03, "change_in_the_work_function_eV": -0.17, "atoms_around_the_adatom_A": "Bi 0.00 0.00 0.00; Ni 1.25 1.49 -1.86; Ni -0.02 -2.59 -0.77; Ni -1.29 1.49 -1.85; Ni 1.27 -1.01 -2.20; Ni -1.31 -1.00 -2.20; Ni 2.50 -2.57 -0.78; Ni -2.55 -2.56 -0.78; Ni -0.02 0.49 -3.78"}, "saddle along the step's foot": {"energy_over_the_terrace_site_eV": 0.081, "nearest_neighbours_A": "1 Ni at 2.60, 1 Ni at 2.67, 1 Ni at 2.73, 1 Ni at 2.74", "distance_beyond_the_edge's_row_A": 2.4, "height_over_the_edge's_row_A": 0.61, "most_displaced_atom_of_the_slab": "Ni, by 0.13 Å", "adatom's_Bader_charge_e": 0.26, "adatom's_Hirshfeld_moment_muB_along_the_top_layer's": -0.04, "change_in_the_work_function_eV": -0.16, "adatom's_rough_share_of_the_motion_along_the_path": 0.93, "atoms_around_the_adatom_A": "Bi 0.00 0.00 0.00; Ni -0.01 -0.74 -2.49; Ni -0.01 1.75 -2.02; Ni 1.25 -2.24 -0.94; Ni -1.27 -2.24 -0.95; Ni 2.51 -0.69 -2.37; Ni -2.54 -0.69 -2.37; Ni 2.50 1.76 -2.06; Ni -2.52 1.76 -2.06"}}, "clean_surface": {"work_function_eV": {"RPBE": 4.63, "r²SCAN+rVV10": 4.88}, "largest_Hirshfeld_moment_of_an_atom_muB": {"RPBE": 0.78, "r²SCAN+rVV10": 0.92}}, "free_atom": {"moment_muB": {"RPBE": 3.0, "r²SCAN+rVV10": 3.0}}, "run_times": ["r²SCAN+rVV10 relaxation of a bulk metal in the DFT code (1 atoms): 9 s on 8 vCPUs (AMD EPYC).", "r²SCAN+rVV10 relaxation of a clean slab (80 atoms): 1,338 s on 16 vCPUs (Intel Xeon).", "RPBE relaxation of a bulk metal in the DFT code (1 atoms): 8 s on 8 vCPUs (AMD EPYC).", "RPBE relaxation of a clean slab, 2 runs (80 atoms): 109 to 387 s each on 16 vCPUs (Intel Xeon 6975P-C).", "search for sites and paths on the learned potential PET-OMat-S v1.0.0 (81 atoms): 157 s on 8 vCPUs (AMD EPYC).", "RPBE single points that steer the search in the DFT code, 8 runs (81 atoms): 12 to 21 s each on one H100.", "search for sites and paths on the learned potential PET-OMat-S v1.0.0, corrected to the DFT points so far, 3 runs (81 atoms): 246 to 357 s each on 8 vCPUs (AMD EPYC, Intel Xeon).", "RPBE points that settle a minimum, and its search for lower states, in the DFT code, 4 runs (81 atoms): 29 to 110 s each on one H100.", "RPBE points that settle a saddle, and its search for lower states, in the DFT code, 5 runs (81 atoms): 33 to 112 s each on one H100.", "search for sites and paths on the learned potential PET-MAD-S v1.6.0, corrected to the DFT points so far (81 atoms): 308 s on 8 vCPUs (AMD EPYC).", "RPBE single point of a clean slab, with the search for lower states, in the DFT code (80 atoms): 491 s on 16 vCPUs (AMD EPYC 9755).", "RPBE states of a free atom in the DFT code (1 atoms): 14 s on 8 vCPUs (AMD EPYC).", "RPBE single points for the adatom's vibrations in the DFT code, 6 runs (81 atoms): 28 to 47 s each on one H100.", "r²SCAN+rVV10 single point of a clean slab, with the search for lower states, in the DFT code (80 atoms): 1,713 s on 16 vCPUs (Intel Xeon).", "r²SCAN+rVV10 states of a free atom in the DFT code (1 atoms): 66 s on 8 vCPUs (AMD EPYC).", "r²SCAN+rVV10 points that settle a minimum, and its search for lower states, in the DFT code, 3 runs (81 atoms): 50 to 61 s each on one H100.", "r²SCAN+rVV10 points that settle a saddle, and its search for lower states, in the DFT code, 4 runs (81 atoms): 53 to 75 s each on one H100."]}